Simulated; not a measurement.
{"formula": "Au2ReCl8", "space_group": "P-1", "property": "band gap", "method": {"name": "HSE06, without phonons or spin–orbit coupling", "program": "dft", "known_error": "In our one test on a magnet of a 4d or 5d metal HSE06's gap was about 2 eV wider than the measured one, and in 44 magnetic insulators of 3d metals it missed by 0.7 eV on average."}, "notes": ["The least direct gap is taken within one spin.", "HSE06's band edges were sought on its k-mesh, at points where the ground state's bands lie at or near their edges, and where its own levels pointed to a narrower gap. So a place that symmetry doesn't fix is usually taken from those bands, and is only rough.", "HSE06 with spin–orbit coupling isn't set up here for magnets.", "Spin–orbit coupling, which is left out, may change this gap.", "Coordinates of k are in the reciprocal axes of the conventional cell.", "The remaining notes are on the crystal's structure and ground state.", "Without a U, r²SCAN+rVV10 can turn an insulating oxide or halide with moments into a metal.", "The magnetic orders were compared without spin–orbit coupling, which is strong on Re, and can change which is lowest.", "r²SCAN+rVV10 can give a metal moments that are too large, or that the real one lacks, and can choose the wrong order."], "caution": "The crystal's structure or ground state is in some doubt; see the notes after the results.", "values": {"band_gap_eV": 0.3, "gap_type": "between opposite spins", "valence_top_at": "zone-boundary point k = (0.5, 0, 0)", "conduction_bottom_at": "zone-boundary point k = (0, 0.5, 0)", "least_direct_gap_eV": 0.97, "least_direct_gap_at": "near k = (0.02, 0.41, 0.3)", "band_gap_with_spin_orbit_eV": null}, "structure": {"cell": {"a": 6.185, "b": 6.561, "c": 6.968, "alpha": 87.03, "beta": 70.39, "gamma": 87.37}, "sites": [["Au", "2i", 0.181, 0.4604, 0.5724], ["Re", "1a", 0, 0, 0], ["Cl", "2i", 0.0817, 0.6706, 0.1233], ["Cl", "2i", 0.2532, 0.1362, 0.1315], ["Cl", "2i", 0.2886, 0.9373, 0.7014], ["Cl", "2i", 0.4741, 0.5892, 0.2917]], "relaxed_in": "r²SCAN+rVV10", "starting_structure": "a calculated one from the Alexandria database"}, "ground_state": {"method": "r²SCAN+rVV10", "program": "dft", "energy_above_hull_meV_per_atom": 57, "band_gap_eV": 0.0, "band_gap_with_spin_orbit_eV": 0.0, "magnetic_order": "ferromagnetic", "kind_of_order_is_decided_in_this_method": false}, "notes_on_the_results": {"notes": ["The valence top is in the minority spin, and the conduction bottom in the other.", "The remaining notes are on the crystal's structure and ground state.", "The crystal's relaxation moved far from the starting structure.", "The magnetic order is undecided, since the lowest states are too close to rank with confidence."]}, "run_times": {"this_property": ["HSE06 single point with band energies, 5 runs (11 atoms, 60 k-points, spin-polarised): from 53 s (bands at 15 k-points) to 90 s (bands at 7 k-points) on 16 vCPUs, summing to 6.2 min.", "PBEsol+U single point, 6 runs (11 atoms, 12 k-points, spin-polarised): 9 to 12 s each on 4 vCPUs (Intel Xeon), summing to 63 s.", "PBEsol+U search for the lowest filling of the orbitals (11 atoms, 12 k-points, spin-polarised, light settings): 69 s on 4 vCPUs (Intel Xeon).", "Together these used 1.8 vCPU-hours."]}}